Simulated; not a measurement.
{"formula": "KIn5S8", "space_group": "C2/m", "property": "phonon spectrum", "method": {"name": "harmonic phonons by finite displacements in r²SCAN", "program": "Our DFT code for the forces and phonopy 4.13 for the interpolation, with our own scripts for the force constants and sums", "known_error": "In our tests of r²SCAN, 11 of 136 crystals with a measured structure had an imaginary mode, and in 7 crystals whose lowest mode was at 20i to 73i cm⁻¹, VASP's lay within 9 cm⁻¹ of it."}, "notes": ["The force constants are from frozen waves at 6 distinct wavevectors, on a superlattice that is at least 7 Å across.", "The LO–TO splitting is from Born charges and ε∞ found by perturbation theory in our DFT code with r²SCAN.", "The optical frequencies at Γ are without the shift of the longitudinal modes.", "The zone's boundary is listed only where a wave doubles the cell.", "The dispersion's lines are in the reciprocal axes of the conventional cell, and run from Γ up to the wave that doubles the primitive cell. A point with * is interpolated, which is least sure for the lowest branches, and can make a real mode imaginary. At ζ = 0 the longitudinal modes have their shift for that direction. On a superlattice under 10 Å across, a low mode with * can be off by half or more, as one was in our test of HfVGe.", "A negative frequency is an imaginary one.", "Wavevectors q are in the reciprocal axes of the conventional cell.", "The remaining notes are on the crystal's structure and ground state.", "The gap in r²SCAN is typically 20 to 30% too narrow, by our tests."], "caution": "Some of these results are doubtful; see the notes after them.", "values": {"has_imaginary_modes": true, "most_imaginary_frequency_cm-1": -48, "most_imaginary_at": "q = (1/2, 1/2, 0)", "highest_frequency_cm-1": 368, "optical_frequencies_at_gamma_cm-1": [-28, 29, 39, 47, 51, 72, 72, 76, 77, 82, 89, 116, 126, 133, 137, 144, 162, 182, 188, 196, 200, 200, 218, 226, 227, 229, 236, 253, 257, 259, 263, 275, 286, 286, 294, 298, 315, 356, 359], "highest_longitudinal_frequency_at_gamma_cm-1": 368, "frequencies_at_zone_boundary_cm-1": {"q = (1/2, 1/2, 0)": [-48, 45, 48, 60, 64, 65, 77, 88, 94, 98, 99, 100, 109, 125, 128, 133, 134, 155, 157, 162, 185, 204, 212, 219, 225, 236, 236, 241, 250, 254, 262, 266, 271, 281, 282, 284, 286, 292, 314, 319, 345, 346], "q = (1/2, 1/2, 1/2)": [-47, 45, 49, 59, 64, 65, 75, 88, 89, 93, 103, 105, 109, 113, 133, 134, 138, 145, 150, 160, 186, 206, 215, 219, 227, 235, 239, 247, 254, 256, 259, 262, 274, 277, 277, 286, 286, 292, 315, 319, 345, 345], "q = (0, 0, 1/2)": [-26, 23, 27, 30, 32, 41, 45, 50, 68, 71, 74, 81, 82, 98, 113, 114, 125, 133, 149, 181, 189, 192, 192, 212, 214, 215, 216, 231, 239, 243, 245, 257, 263, 272, 281, 284, 292, 294, 310, 314, 358, 360], "q = (1, 0, 1/2)": [-18, 25, 25, 39, 44, 45, 47, 69, 73, 74, 74, 76, 79, 102, 104, 116, 123, 126, 149, 181, 185, 190, 200, 203, 214, 221, 223, 229, 231, 234, 257, 258, 262, 263, 287, 287, 292, 297, 309, 313, 357, 364], "q = (1, 0, 0)": [8, 22, 23, 26, 35, 52, 52, 59, 72, 73, 77, 79, 80, 91, 109, 113, 131, 137, 153, 157, 185, 186, 200, 205, 207, 219, 219, 231, 240, 243, 256, 263, 263, 272, 276, 286, 296, 301, 304, 313, 359, 363]}, "dispersion_cm-1": {"(ζ, 0, 0)": {"ζ = 0": [-7, 0, 0, 0, 29, 39, 47, 52, 72, 72, 76, 77, 82, 92, 116, 126, 133, 137, 149, 162, 182, 188, 196, 200, 201, 220, 227, 229, 236, 252, 257, 259, 263, 271, 280, 286, 294, 298, 307, 315, 359, 363], "ζ = 1/2*": [2, 14, 18, 28, 34, 39, 49, 57, 68, 72, 77, 78, 81, 93, 114, 120, 132, 136, 151, 159, 183, 188, 198, 202, 203, 220, 223, 231, 237, 248, 257, 261, 263, 273, 277, 286, 295, 299, 306, 314, 359, 363], "ζ = 1": [8, 22, 23, 26, 35, 52, 52, 59, 72, 73, 77, 79, 80, 91, 109, 113, 131, 137, 153, 157, 185, 186, 200, 205, 207, 219, 219, 231, 240, 243, 256, 263, 263, 272, 276, 286, 296, 301, 304, 313, 359, 363]}, "(0, ζ, 0)": {"ζ = 0": [-28, 0, 0, 0, 34, 39, 47, 51, 72, 73, 76, 77, 83, 89, 116, 126, 137, 144, 145, 162, 182, 196, 200, 201, 213, 218, 226, 227, 236, 253, 256, 257, 259, 275, 286, 286, 294, 298, 307, 315, 356, 359], "ζ = 1/2*": [-48, 45, 49, 61, 63, 66, 77, 87, 94, 97, 100, 101, 109, 125, 129, 132, 135, 156, 156, 161, 188, 196, 217, 219, 227, 235, 237, 244, 245, 258, 259, 266, 272, 281, 281, 285, 286, 292, 314, 318, 345, 346], "ζ = 1": [8, 22, 23, 26, 35, 52, 52, 59, 72, 73, 77, 79, 80, 91, 109, 113, 131, 137, 153, 157, 185, 186, 200, 205, 207, 219, 219, 231, 240, 243, 256, 263, 263, 272, 276, 286, 296, 301, 304, 313, 359, 363]}, "(0, 0, ζ)": {"ζ = 0": [-27, 0, 0, 0, 29, 39, 47, 52, 72, 72, 76, 77, 82, 93, 116, 126, 133, 137, 155, 180, 182, 188, 196, 200, 201, 222, 227, 229, 236, 245, 257, 259, 263, 268, 275, 286, 294, 294, 305, 315, 359, 361], "ζ = 1/4*": [-27, 18, 18, 25, 30, 41, 44, 51, 67, 72, 74, 78, 82, 97, 114, 125, 129, 130, 152, 181, 184, 191, 195, 205, 205, 220, 223, 231, 237, 245, 251, 257, 263, 272, 278, 285, 293, 295, 307, 315, 358, 361], "ζ = 1/2": [-26, 23, 27, 30, 32, 41, 45, 50, 68, 71, 74, 81, 82, 98, 113, 114, 125, 133, 149, 181, 189, 192, 192, 212, 214, 215, 216, 231, 239, 243, 245, 257, 263, 272, 281, 284, 292, 294, 310, 314, 358, 360]}}, "density_of_states": {"bin_width_cm-1": 20, "percent_of_modes": [0, 4, 7, 8, 7, 7, 6, 5, 2, 5, 6, 8, 7, 7, 9, 5, 0, 4, 0], "percent_imaginary": 2.4}, "mean_frequency_cm-1": null, "zero_point_energy_meV_per_atom": null, "vibrational_entropy_J_per_K_mol_atoms": null, "isochoric_heat_capacity_J_per_K_mol_atoms": null}, "structure": {"cell": {"a": 19.099, "b": 3.878, "c": 9.316, "beta": 103.46}, "sites": [["K", "2a", 0, 0, 0], ["In", "2d", 0, 0.5, 0.5], ["In", "4i", 0.145, 0, 0.4091], ["In", "4i", 0.2129, 0, 0.8379], ["S", "4i", 0.0857, 0, 0.6241], ["S", "4i", 0.2618, 0, 0.3454], ["S", "4i", 0.3355, 0, 0.0251], ["S", "4i", 0.4315, 0, 0.7159]], "relaxed_in": "r²SCAN", "starting_structure": "a calculated one from the Materials Project"}, "ground_state": {"method": "r²SCAN", "program": "our DFT code", "energy_above_hull_meV_per_atom": 0, "magnetic_order": "none"}, "notes_on_the_results": {"notes": ["There are imaginary modes at 5 of the 6 wavevectors that were calculated. The lowest calculated mode is 48i cm⁻¹ at q = (1/2, 1/2, 0). It has 97% of its kinetic energy on K, and moves the atoms mostly along a. K moves furthest. So the crystal would distort at 0 K, unless zero-point motion prevents it. Heat can make such a structure stable, which harmonic phonons can't show.", "The sums over the modes don't count as values, since they need every mode to be real. With every imaginary mode, which is 2.4% of all, taken as a real one of the same size, the sums over the zone give a mean frequency of 180 cm⁻¹, a zero-point energy of 33.4 meV per atom, and at 298 K an entropy of 34.5 and a heat capacity of 23.1 J/(K·mol of atoms). The lowest gap in the spectrum runs from 319 to 345 cm⁻¹."]}, "run_times": {"this_property": ["Our DFT code, r²SCAN single point (14 atoms, 80 k-points): 15 s on 4 vCPUs (AMD EPYC).", "Our DFT code, r²SCAN single point, 121 runs: from 9 s (14 atoms, 80 k-points) to 28 s (28 atoms, 40 k-points) on 16 vCPUs (AMD EPYC), summing to 37 min.", "Our DFT code, r²SCAN DFPT permittivity and Born charges with their ground state (14 atoms, 60 k-points, further k-points of its own for the field's response): 50 s on 16 vCPUs (AMD EPYC).", "phonopy, phonon spectrum and thermal properties from given force constants (14 atoms): 4 s on 4 vCPUs (AMD EPYC).", "phonopy, phonon density of states from given force constants (14 atoms): 2 s on 4 vCPUs (AMD EPYC).", "phonopy, phonon dispersion from given force constants (14 atoms): 2 s on 4 vCPUs (AMD EPYC).", "Together these used 10 vCPU-hours."]}}